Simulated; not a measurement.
{"step": "NH2* → NH* + H*", "covered_by": "NH*, 8 in the cell, or 7.1 a nm²", "face": "Mo(110)", "about": "Part of a network of reactions for the thermal atomic layer deposition of Mo on itself. The slab was cut from the crystal at rev-vdW-DF2's lattice (a = 3.149 Å), and is 6.7 Å thick, with its lowest 50% of atoms held. In rev-vdW-DF2's tests of this slab with Cl, CO and an adatom, a finer k-mesh than the energies' moved an energy of adsorption by up to 0.03 eV (1.5%), a wider cell (where the site was the same) by 0.02 eV (0.8%), and more held layers by 0.02 eV (0.9%), where the percentages are of those energies' mean size. ", "method": "Plane-wave PAW DFT in our DFT code. rev-vdW-DF2 made the structures and vibrations, from starts that learned potentials proposed, and r²SCAN+rVV10, optB88-vdW and RPBE are single points on those structures. optB88-vdW is close kin to rev-vdW-DF2, so their agreement shows little. RPBE has no dispersion, so it binds large fragments too weakly, to the slab and to each other. A star marks what is adsorbed. Energies are electronic, with no zero-point energy unless they say so. PET-MAD ran with D3 dispersion. The slab is Mo64, with its lowest 32 atoms held, in a cell of 1.12 nm² by 22.5 Å, with a dipole correction. Its k-mesh is 2×2 shifted for structures and 3×3 for energies, which are extrapolated from a Gaussian smearing of 0.2 eV. Each energy had a search for lower electronic states. rev-vdW-DF2's also tested for a magnet, and the other methods have spin only where it found one. In a bond or a structure the slab's atoms are marked (s) and the layer's (l), and z is from the slab's highest atom under the layer alone. Atoms count as bonded within 1.22 times the sum of their covalent radii plus 0.1 Å, and hollows of different stacking aren't told apart. Wavenumbers are with the slab held still, so by the reduced mass the stretch of a bond to one of its atoms is too low, by up to about half where that atom is much the lighter. The layer is held still too, so the stretch of a heavy atom's bond to one of its light atoms can be several times too low. The layer's copies are spectators, and whatever the equation names is added to them. Every structure has that same count, which stay whole on the slab but are arranged anew, and its energy is taken against the layer alone, as its own search arranged it, which needn't be the lowest way. What is added can squeeze the spectators into the rest of a small cell, which can cost more than on a wide face at this coverage. Only a metal atom that is added, bare or in a complex, may bond to spectators, and not if one of its ligands is their like. Any other bond to one counts as another species, and so as another step. Whether such a layer would form, or last at a process's temperature, isn't tested here. Each reactant and product is at its lowest found, in a cell of its own with the whole layer.", "the_layer_alone_in_rev-vdW-DF2": {"copies_by_their_bonds": {"N to 3 Mo": 6, "N to 4 Mo": 2}}, "search": "The learned potential PET-MAD began 18 scans and 40 guesses with the bonds half made, tried tops in 112 further arrangements of the spectators, and refined the lowest. DFT tried 3 of its lowest paths, and a lower one may exist. Moves between sites, of the spectators too, are taken to be faster than the step.", "known_errors": ["Against 15 barriers of small molecules on Ru, Rh, Ir and NiAl, derived from measurements (three are those of functionals that match molecular beams, one of them RPBE), the mean absolute error was 0.41 eV (46% of the mean size) in rev-vdW-DF2, 0.50 (55%) in r²SCAN+rVV10, 0.35 (39%) in optB88-vdW and 0.16 (18%) in RPBE. On average rev-vdW-DF2 put the 7 from the gas 0.56 eV (77%) too low, the 5 splittings on the surface 0.29 eV (31%) too low and the 3 recombinations 0.28 eV (22%) too high. In rev-vdW-DF2, 29 differences between them of over 0.2 eV (0.87 on average) were 58% off, and 86% had the right sign. So rev-vdW-DF2 missed our pass mark (0.2 eV and 25%, with differences under 50% off and 85% right in sign). RPBE met it. Trends between faces are barely tested. No measured case had a halogen, a precursor or a large ligand, or was on Mo or a silicide.", "That check is of clean faces. Among spectators only two values were checked, water's binding among O on Ru and CO's barrier to burning among O on Rh (with 0.44 of a layer, against the measured 0.5), and the mean absolute error was 0.18 eV (20% of the mean size) in rev-vdW-DF2, 0.33 (37%) in r²SCAN+rVV10, 0.18 (21%) in optB88-vdW and 0.27 (30%) in RPBE. These are too few for a pass.", "A lower arrangement may exist. A fragment that is no step's reactant has seldom had such a start.", "Of 161 random states and tops on covered faces, a search twice as long from another seed found one lower by over 0.1 eV for 29 (18%), by 1.12 eV at most, and only a higher one for 25. It found one for 1 of the 2 that had none.", "In 14 random cases with no spin in the narrower cells, VASP's r²SCAN+rVV10 gave the saddles' heights over their two ends within 0.008 eV of this program's on average (1.0% of their mean size), and 0.04 eV at worst."], "outcome": "The top is a saddle that was converged on DFT's forces, with a negative curvature along its mode. DFT relaxations from its two sides gave the structures before and after it. Those could stop at 0.05 eV/Å, so either may be a shelf and no true minimum.", "top_above_the_reactants_eV": {"covered": {"rev-vdW-DF2": 0.6, "r²SCAN+rVV10": 0.7, "optB88-vdW": 0.69, "RPBE": 0.63, "range": "0.10 eV, 15% of their mean size (0.10 eV without RPBE)"}, "clean": {"rev-vdW-DF2": 0.52, "r²SCAN+rVV10": 0.5, "optB88-vdW": 0.59, "RPBE": 0.62}}, "top_above_the_products_eV": {"covered": {"rev-vdW-DF2": 1.16, "r²SCAN+rVV10": 1.33, "optB88-vdW": 1.19, "RPBE": 1.1, "range": "0.23 eV, 19% of their mean size (0.17 eV without RPBE)"}, "clean": {"rev-vdW-DF2": 1.43, "r²SCAN+rVV10": 1.53, "optB88-vdW": 1.48, "RPBE": 1.43}}, "reaction_energy_eV": {"covered": {"rev-vdW-DF2": -0.55, "r²SCAN+rVV10": -0.62, "optB88-vdW": -0.5, "RPBE": -0.47, "range": "0.15 eV, 28% of their mean size (0.12 eV without RPBE)", "signs": "agree"}, "clean": {"rev-vdW-DF2": -0.92, "r²SCAN+rVV10": -1.03, "optB88-vdW": -0.89, "RPBE": -0.81}}, "rise_of_the_top_from_the_clean_face_eV": {"rev-vdW-DF2": 0.31, "r²SCAN+rVV10": 0.43, "optB88-vdW": 0.32, "RPBE": 0.3, "range": "0.13 eV, 38% of their mean size (0.12 eV without RPBE)", "signs": "agree"}, "rates": {"about": "By transition-state theory, at kT/h over the highest in free energy of the top and the two sides, with no tunnelling, diffusion or count of equivalent paths. Where two fragments meet, a constant is per site, and is to be multiplied by both coverages. The adsorbate's atoms vibrate harmonically on a rigid slab, with imaginary modes and those under 50 cm⁻¹ raised to that, which understates the entropy of what is loosely bound. They leave out the layer's own vibrations and the entropy of its arrangements.", "°C": [200, 300, 400], "forward": {"rev-vdW-DF2_zero_point_change_to_the_top_eV": -0.2, "rev-vdW-DF2_prefactor_over_the_top_at_300_°C_per_s": "6.8e+12", "log10_rate_constant_per_s": {"rev-vdW-DF2": [8.5, 9.3, 9.9], "r²SCAN+rVV10": [7.4, 8.4, 9.1], "optB88-vdW": [7.6, 8.5, 9.2], "RPBE": [8.2, 9.0, 9.6], "range": [1.1, 0.9, 0.8], "range_without_RPBE": [1.1, 0.9, 0.8]}}, "backward": {"rev-vdW-DF2_zero_point_change_to_the_top_eV": -0.04, "rev-vdW-DF2_prefactor_over_the_top_at_300_°C_per_s": "1.1e+13", "log10_rate_constant_per_s": {"rev-vdW-DF2": [1.1, 3.2, 4.7], "r²SCAN+rVV10": [-0.7, 1.7, 3.4], "optB88-vdW": [0.7, 2.9, 4.5], "RPBE": [1.7, 3.7, 5.1], "range": [2.4, 2.0, 1.7], "range_without_RPBE": [1.8, 1.5, 1.3]}}}, "in_rev-vdW-DF2": {"apart": {"NH2*": "N to 2 Mo", "H*": "H to 3 Mo", "NH*": "N to 3 Mo"}, "along_the_path": {"before": {"eV_against_the_top_on_the_structures_mesh": -0.21, "parting_N1–H2_Å": 1.03, "bonded": "N to 3 Mo"}, "top": {"eV_against_the_top_on_the_structures_mesh": 0.0, "parting_N1–H2_Å": 1.29, "bonded": "N to 3 Mo; H to 2 Mo"}, "after": {"eV_against_the_top_on_the_structures_mesh": -1.23, "parting_N1–H2_Å": 2.96, "bonded": "N to 3 Mo; H to 3 Mo"}}, "at_the_top": {"bonds_to_the_slab_Å": {"N1–Mo(s)": [2.13, 2.16, 2.19], "H2–Mo(s)": [2.06, 2.08]}, "own_bonds_Å": {"N1–H2": 1.29, "N1–H3": 1.03}, "bader_charge_e": -0.82, "bader_charges_e": {"N1": -1.21, "H2": 0.03, "H3": 0.35}, "work_function_eV": {"the_layer_alone": 3.28, "with_it": 3.09}, "wavenumbers_cm-1": "1117i 324 341 558 633 690 842 1246 3345", "to_the_nearest_spectators_Å": ["N1–N(l) 3.06", "N1–N(l) 3.07", "N1–N(l) 3.34"], "structure_Å": "N1 0.00 0.00 1.30; H2 -1.04 0.77 1.19; H3 0.12 -0.08 2.31; Mo(s) -1.42 -0.76 -0.14; Mo(s) 0.36 1.71 -0.03; Mo(s) 1.25 -0.92 -0.17; N(l) 1.86 2.42 1.25; N(l) 2.48 -1.81 1.22; N(l) -2.40 -2.29 0.94"}}, "run_times": ["a search for a fragment's layers with the learned potential PET-MAD (100 atoms): 1,037 s on 16 vCPUs (AMD EPYC).", "anneals by molecular dynamics, and relaxations with a learned potential, and not DFT (80 atoms): 88 s on one shared H100.", "relaxations with a learned potential, and not DFT (80 atoms): 1 s on one shared H100.", "rev-vdW-DF2 relaxation of a slab in our DFT code, 5 runs (80 atoms): 45 to 140 s each on 16 vCPUs (AMD EPYC).", "rev-vdW-DF2 single point on a slab in our DFT code, with a search for lower electronic states, 5 runs (80 to 83 atoms): 21 to 276 s each on 16 vCPUs (AMD EPYC, Intel Xeon).", "a search for a fragment's poses with the learned potential PET-MAD (67 atoms): 61 s on 16 vCPUs (AMD EPYC).", "a search for a step's saddles with the learned potential PET-MAD, 2 runs (67 to 83 atoms): 355 to 777 s each on 16 vCPUs (AMD EPYC).", "a search for a fragment's poses among spectators with the learned potential PET-MAD (83 atoms): 167 s on 16 vCPUs (AMD EPYC).", "rev-vdW-DF2 search for a saddle and its ends in our DFT code, with the learned potential PET-MAD choosing the steps (83 atoms): 694 s on 16 vCPUs (AMD EPYC).", "r²SCAN+rVV10 single point on a slab in our DFT code, with a search for lower electronic states, 3 runs (80 to 83 atoms): 117 to 183 s each on 16 vCPUs (AMD EPYC, Intel Xeon).", "optB88-vdW single point on a slab in our DFT code, with a search for lower electronic states, 3 runs (80 to 83 atoms): 39 to 44 s each on 16 vCPUs (AMD EPYC).", "RPBE single point on a slab in our DFT code, with a search for lower electronic states, 3 runs (80 to 83 atoms): 32 to 37 s each on 16 vCPUs (AMD EPYC).", "rev-vdW-DF2 force constants of an adsorbate by finite differences in our DFT code (83 atoms): 198 s on 16 vCPUs (AMD EPYC)."]}